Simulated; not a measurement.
{"material": "TiSb₂ on 4H-SiC(0001)", "family": "contacts to silicon carbide", "design": {"semiconductor": "4H-SiC", "face": "(0001)", "contact": "TiSb2"}, "name": "TiSb₂ on 4H-SiC(0001)", "semiconductor": "4H-SiC", "semiconductor_face": "(0001)", "contact": "TiSb2", "contact_structure": "relaxed from COD 8100156", "contact_space_group": "I4/mcm", "spin": "none, so any magnetic order is left out", "terminating_element": null, "segregated_element": null, "method": "Periodic cells of alternating semiconductor and contact, each with two interfaces and its own orientation of the contact, which takes the strain. The learned potential PET-MAD chose each cell's endings and arrangement. Our DFT code then relaxed all but the semiconductor's middle in r²SCAN (PAW, 480 eV). A barrier joins r²SCAN's Fermi level to the bulk's HSE06 band edges through the electrostatic potential in that middle, with spin–orbit coupling in the valence edge. It is the named face's, and the interface energy is the mean of that face's and the opposite one's. The interface energy is against the bulk semiconductor and the strained contact, whose strain energy is the learned potential's, at the chemical potentials given, which are in the middle of any range that is left free, and against the pure element for any added atoms. That with no reservoir has each cell at the potentials that favour it least, of those that the two crystals allow. A relaxation has settled once its forces are under 0.12 eV/Å and the next step promises under 0.03 eV, or once they are under 0.35 eV/Å and two steps have gained under 0.03 eV.", "check_against_measurements": {"summary": "This method failed its comparison with measurements on such contacts. Against 8 published barriers of cleanly laid or reacted contacts on bare 6H-SiC, it was 0.39 eV off (root mean square), and 0.18 eV too high on average. Seven more, on oxygen-covered 3C-SiC, were 0.71 eV too low. Over all 15, the difference between two contacts was 0.51 eV off, which is worse than the 0.41 eV of predicting none, and had the right sign in only 12 of 23 pairs that differ by 0.2 eV or more. Most compounds, and interface energies, are unchecked. The calculated gaps are 0.11 to 0.14 eV under the measured ones in Hara's thesis (Kyoto University). So these values are this method's, and aren't known to be a real contact's.", "properties": {}}, "notes": ["on this polar face the barrier is rough, as the potential's slope in the semiconductor's middle is followed in a straight line to the face", "every interface is clean and at 0 K; the search lets the outer 3 to 4 Å of each crystal mix, which for a reactive metal can take up most or all of the contact, as that may be only 11 Å thick", "the search is short and can miss the lowest arrangement, and the barriers have no image lowering or band bending", "the k-mesh is shifted to leave out the zone's centre, so states at a band's very edge aren't sampled; a negative barrier means that the Fermi level lies in the band, and its size is rough", "VASP supplied the band edges' small steps from the k-mesh to the true extrema, and the spin–orbit shift", "the search could add or remove outer atoms, so the element that meets the contact needn't be the one that usually ends this face"], "electron_barrier_eV": 1.25, "hole_barrier_eV": 1.89, "hse06_band_gap_eV": 3.14, "interface_energy_J_per_m2": 1.9, "interface_energy_with_no_reservoir_J_per_m2": 2.17, "values_are": "means over the cells", "cells_without_a_result": 0, "barrier_standard_error_eV": 0.19, "barrier_standard_error_is": "from the 0.27 eV by which such a contact's cells usually scatter", "chemical_potentials_against_the_elements_eV": {"Si": -0.36, "C": -0.36, "Ti": -0.63, "Sb": -0.32}, "cells": [{"contact_face": "(112)", "contact_strains_percent": [-2.6, -4.1], "area_angstrom2": 49.2, "formula": "C54Sb22Si54Ti14", "electron_barrier_eV": 1.19, "hole_barrier_eV": 1.94, "interface_energy_J_per_m2": 1.89, "rough_electron_barrier_at_the_opposite_face_eV": 1.3, "k_mesh": [6, 4, 1], "largest_force_eV_per_angstrom": 0.072, "relaxation_settled": true, "thickest_mixed_layer_angstrom": 0.0, "contact_atoms": 36, "contact_atoms_over_3.6_angstrom_from_the_semiconductors": 24, "structure_from_the_learned_potential": {"lattice_angstrom": [[0.0, 5.327, 0.0], [-9.227, 0.0, 0.0], [3.071, 1.664, 38.41]], "species": ["Sb", "Sb", "Ti", "Ti", "Sb", "Sb", "Sb", "Sb", "Ti", "Ti", "Ti", "C", "C", "C", "C", "C", "C", "Si", "Si", "Si", "Si", "Si", "Si", "C", "C", "C", "C", "C", "C", "Si", "Si", "Si", "Si", "Si", "Si", "C", "C", "C", "C", "C", "C", "Si", "Si", "Si", "Si", "Si", "Si", "C", "C", "C", "C", "C", "C", "Si", "Si", "Si", "Si", "Si", "Si", "C", "C", "C", "C", "C", "C", "Si", "Si", "Si", "Si", "Si", "Si", "C", "C", "C", "C", "C", "C", "Si", "Si", "Si", "Si", "Si", "Si", "C", "C", "C", "C", "C", "C", "Si", "Si", "Si", "Si", "Si", "Si", "C", "C", "C", "C", "C", "C", "Si", "Si", "Si", "Si", "Si", "Si", "C", "C", "C", "C", "C", "C", "Si", "Si", "Si", "Si", "Si", "Si", "Ti", "Sb", "Sb", "Ti", "Ti", "Sb", "Sb", "Sb", "Sb", "Ti", "Ti", "Sb", "Sb", "Sb", "Ti", "Sb", "Ti", "Sb", "Sb", "Sb", "Ti", "Sb", "Ti", "Sb", "Sb"], "cartesian_positions_angstrom": [[-3.199, 4.446, -15.315], [-6.009, 4.447, -15.301], [-6.867, 1.766, -15.214], [-2.346, 1.766, -15.214], [0.005, 0.418, -14.312], [-4.596, 1.498, -13.21], [-1.891, 3.351, -12.749], [-7.323, 3.348, -12.742], [-4.611, 4.169, -12.145], [-7.557, 0.704, -11.927], [-1.683, 0.703, -11.935], [-9.23, 0.01, -10.482], [-3.098, 5.325, -10.417], [-6.133, 5.326, -10.419], [-1.55, 2.56, -10.412], [-7.679, 2.56, -10.41], [-4.615, 2.789, -10.346], [-1.537, 4.362, -9.819], [-7.696, 4.362, -9.817], [-6.085, 1.807, -9.783], [-3.144, 1.807, -9.785], [-9.229, 1.747, -9.767], [-4.616, 4.489, -9.644], [-1.532, 4.425, -7.91], [-7.697, 4.426, -7.91], [-6.146, 1.776, -7.873], [-3.083, 1.776, -7.874], [-9.228, 1.765, -7.875], [-4.615, 4.466, -7.796], [-1.544, 0.877, -7.261], [-7.684, 0.878, -7.261], [-9.228, 3.543, -7.253], [-3.067, 3.548, -7.236], [-6.161, 3.549, -7.235], [-4.614, 0.911, -7.208], [-9.227, 3.55, -5.359], [-1.538, 0.881, -5.362], [-6.157, 3.551, -5.346], [-7.688, 0.882, -5.361], [-3.07, 3.551, -5.346], [-4.613, 0.897, -5.329], [-7.692, 4.438, -4.724], [-9.227, 1.772, -4.732], [-4.614, 4.44, -4.723], [-6.157, 1.776, -4.72], [-1.535, 4.438, -4.724], [-3.07, 1.776, -4.72], [-7.69, 4.44, -2.836], [-9.227, 1.776, -2.836], [-4.614, 4.44, -2.836], [-6.152, 1.776, -2.836], [-1.538, 4.44, -2.836], [-3.076, 1.776, -2.836], [-6.152, 5.327, -2.205], [-7.69, 2.664, -2.205], [-3.076, 5.327, -2.205], [-4.614, 2.664, -2.205], [0.0, 0.0, -2.205], [-1.538, 2.664, -2.205], [-6.152, 5.327, -0.312], [-7.69, 2.664, -0.312], [-3.076, 5.327, -0.312], [-4.614, 2.664, -0.312], [0.0, 0.0, -0.312], [-1.538, 2.664, -0.312], [-7.69, 4.44, 0.312], [-9.227, 1.776, 0.312], [-4.614, 4.44, 0.312], [-6.152, 1.776, 0.312], [-1.538, 4.44, 0.312], [-3.076, 1.776, 0.312], [-7.69, 4.44, 2.199], [-9.227, 1.776, 2.199], [-4.614, 4.44, 2.199], [-6.152, 1.776, 2.199], [-1.538, 4.44, 2.199], [-3.076, 1.776, 2.199], [-9.227, 3.552, 2.83], [-1.538, 0.888, 2.83], [-6.152, 3.552, 2.83], [-7.69, 0.888, 2.83], [-3.076, 3.552, 2.83], [-4.614, 0.888, 2.83], [-9.222, 3.555, 4.728], [-1.537, 0.892, 4.723], [-6.151, 3.55, 4.735], [-7.686, 0.887, 4.729], [-3.079, 3.555, 4.728], [-4.615, 0.887, 4.729], [-7.684, 4.443, 5.356], [-9.225, 1.777, 5.343], [-4.618, 4.443, 5.356], [-6.151, 1.77, 5.356], [-1.537, 4.443, 5.337], [-3.077, 1.777, 5.343], [-1.536, 4.444, 7.22], [-9.224, 1.78, 7.233], [-3.079, 1.778, 7.233], [-7.682, 4.447, 7.258], [-4.62, 4.447, 7.259], [-6.15, 1.766, 7.259], [-1.538, 2.674, 7.841], [-7.688, 2.669, 7.862], [-4.614, 2.669, 7.863], [-3.065, 5.325, 7.864], [-0.009, 5.326, 7.864], [-6.151, 5.323, 7.922], [-1.54, 2.676, 9.728], [-0.026, 5.321, 9.751], [-3.05, 5.319, 9.752], [-7.691, 2.67, 9.759], [-4.616, 2.669, 9.761], [-6.153, 5.315, 9.88], [-3.07, 1.778, 10.299], [-0.008, 1.779, 10.301], [-6.154, 1.811, 10.379], [-4.55, 4.426, 10.459], [-7.754, 4.426, 10.459], [-1.536, 4.405, 10.495], [-6.148, 0.043, 12.377], [-3.011, 1.387, 12.863], [-0.074, 1.386, 12.864], [-8.677, 4.078, 12.986], [-3.628, 4.08, 12.992], [-6.151, 2.717, 13.17], [-1.538, 3.92, 14.855], [-7.545, 5.114, 15.36], [-4.758, 5.114, 15.366], [-3.878, 2.462, 15.5], [-8.426, 2.462, 15.5], [-1.537, 0.991, 16.31], [-6.15, 2.453, 17.248], [-2.955, 3.666, 18.058], [-8.474, 1.002, 18.064], [-0.12, 3.666, 18.054], [-3.828, 1.003, 18.065], [-6.15, 4.846, 18.797], [-1.535, 0.998, 19.88], [-7.549, 2.188, 20.645], [-3.891, 4.844, 20.614], [-4.75, 2.188, 20.65], [-8.41, 4.844, 20.609], [-1.536, 3.424, 21.377], [-6.147, 4.896, 22.535]]}, "structure_relaxed_in_r2scan": {"lattice_angstrom": [[0.0, 5.327, 0.0], [-9.227, 0.0, 0.0], [3.07, 1.744, 38.452]], "species": ["Sb", "Sb", "Ti", "Ti", "Sb", "Sb", "Sb", "Sb", "Ti", "Ti", "Ti", "C", "C", "C", "C", "C", "C", "Si", "Si", "Si", "Si", "Si", "Si", "C", "C", "C", "C", "C", "C", "Si", "Si", "Si", "Si", "Si", "Si", "C", "C", "C", "C", "C", "C", "Si", "Si", "Si", "Si", "Si", "Si", "C", "C", "C", "C", "C", "C", "Si", "Si", "Si", "Si", "Si", "Si", "C", "C", "C", "C", "C", "C", "Si", "Si", "Si", "Si", "Si", "Si", "C", "C", "C", "C", "C", "C", "Si", "Si", "Si", "Si", "Si", "Si", "C", "C", "C", "C", "C", "C", "Si", "Si", "Si", "Si", "Si", "Si", "C", "C", "C", "C", "C", "C", "Si", "Si", "Si", "Si", "Si", "Si", "C", "C", "C", "C", "C", "C", "Si", "Si", "Si", "Si", "Si", "Si", "Ti", "Sb", "Sb", "Ti", "Ti", "Sb", "Sb", "Sb", "Sb", "Ti", "Ti", "Sb", "Sb", "Sb", "Ti", "Sb", "Ti", "Sb", "Sb", "Sb", "Ti", "Sb", "Ti", "Sb", "Sb"], "cartesian_positions_angstrom": [[-3.19, 4.432, -15.437], [-6.027, 4.431, -15.433], [-6.821, 1.773, -15.281], [-2.395, 1.773, -15.283], [0.005, 0.457, -14.332], [-4.609, 1.423, -13.252], [-1.906, 3.365, -12.819], [-7.32, 3.362, -12.813], [-4.612, 4.08, -12.156], [-7.508, 0.731, -11.91], [-1.722, 0.734, -11.913], [-9.227, 0.008, -10.485], [-3.09, 5.329, -10.396], [-6.137, 5.329, -10.396], [-1.547, 2.577, -10.402], [-7.68, 2.577, -10.402], [-4.614, 2.782, -10.33], [-1.531, 4.372, -9.819], [-7.696, 4.372, -9.818], [-6.089, 1.813, -9.769], [-3.138, 1.814, -9.769], [-9.228, 1.754, -9.777], [-4.614, 4.49, -9.655], [-1.53, 4.428, -7.908], [-7.697, 4.428, -7.907], [-6.146, 1.778, -7.865], [-3.081, 1.778, -7.865], [-9.227, 1.767, -7.879], [-4.613, 4.472, -7.805], [-1.54, 0.88, -7.261], [-7.687, 0.881, -7.261], [-9.227, 3.543, -7.257], [-3.068, 3.554, -7.239], [-6.159, 3.554, -7.24], [-4.614, 0.91, -7.207], [-9.227, 3.549, -5.357], [-1.538, 0.882, -5.358], [-6.156, 3.553, -5.347], [-7.689, 0.882, -5.359], [-3.071, 3.553, -5.346], [-4.614, 0.899, -5.326], [-7.692, 4.439, -4.725], [-9.227, 1.772, -4.732], [-4.614, 4.442, -4.724], [-6.156, 1.778, -4.721], [-1.535, 4.438, -4.725], [-3.071, 1.777, -4.721], [-7.69, 4.44, -2.836], [-9.227, 1.776, -2.836], [-4.614, 4.44, -2.836], [-6.152, 1.776, -2.836], [-1.538, 4.44, -2.836], [-3.076, 1.776, -2.836], [-6.152, 5.327, -2.205], [-7.69, 2.664, -2.205], [-3.076, 5.327, -2.205], [-4.614, 2.664, -2.205], [0.0, 0.0, -2.205], [-1.538, 2.664, -2.205], [-6.152, 5.327, -0.312], [-7.69, 2.664, -0.312], [-3.076, 5.327, -0.312], [-4.614, 2.664, -0.312], [0.0, 0.0, -0.312], [-1.538, 2.664, -0.312], [-7.69, 4.44, 0.312], [-9.227, 1.776, 0.312], [-4.614, 4.44, 0.312], [-6.152, 1.776, 0.312], [-1.538, 4.44, 0.312], [-3.076, 1.776, 0.312], [-7.69, 4.44, 2.199], [-9.227, 1.776, 2.199], [-4.614, 4.44, 2.199], [-6.152, 1.776, 2.199], [-1.538, 4.44, 2.199], [-3.076, 1.776, 2.199], [-9.227, 3.552, 2.83], [-1.538, 0.888, 2.83], [-6.152, 3.552, 2.83], [-7.69, 0.888, 2.83], [-3.076, 3.552, 2.83], [-4.614, 0.888, 2.83], [-9.224, 3.548, 4.725], [-1.538, 0.885, 4.721], [-6.152, 3.543, 4.732], [-7.688, 0.881, 4.726], [-3.079, 3.548, 4.725], [-4.615, 0.88, 4.726], [-7.686, 4.435, 5.356], [-9.226, 1.771, 5.344], [-4.618, 4.434, 5.356], [-6.152, 1.763, 5.355], [-1.538, 4.435, 5.339], [-3.078, 1.77, 5.344], [-1.538, 4.428, 7.217], [-9.225, 1.765, 7.231], [-3.078, 1.765, 7.231], [-7.683, 4.431, 7.257], [-4.62, 4.431, 7.257], [-6.152, 1.754, 7.256], [-1.538, 2.658, 7.848], [-7.688, 2.652, 7.868], [-4.615, 2.652, 7.868], [-3.064, 5.31, 7.865], [-0.012, 5.31, 7.865], [-6.152, 5.311, 7.916], [-1.538, 2.646, 9.731], [-0.022, 5.3, 9.748], [-3.054, 5.3, 9.748], [-7.691, 2.646, 9.772], [-4.612, 2.646, 9.772], [-6.152, 5.3, 9.874], [-3.06, 1.748, 10.307], [-0.015, 1.748, 10.308], [-6.152, 1.79, 10.395], [-4.55, 4.413, 10.465], [-7.753, 4.414, 10.465], [-1.538, 4.379, 10.527], [-6.151, 0.031, 12.391], [-2.978, 1.38, 12.873], [-0.098, 1.38, 12.873], [-8.618, 4.059, 13.033], [-3.684, 4.06, 13.033], [-6.151, 2.689, 13.266], [-1.538, 3.966, 14.835], [-7.542, 5.156, 15.378], [-4.761, 5.156, 15.378], [-3.879, 2.494, 15.498], [-8.423, 2.494, 15.499], [-1.537, 1.034, 16.303], [-6.151, 2.52, 17.213], [-2.956, 3.705, 18.029], [-8.471, 1.046, 18.04], [-0.119, 3.705, 18.029], [-3.831, 1.046, 18.04], [-6.151, 4.906, 18.787], [-1.538, 1.055, 19.834], [-7.555, 2.262, 20.601], [-3.899, 4.925, 20.566], [-4.746, 2.261, 20.602], [-8.404, 4.926, 20.565], [-1.538, 3.486, 21.336], [-6.151, 4.987, 22.526]]}}, {"contact_face": "(101)", "contact_strains_percent": [1.0, -4.3], "area_angstrom2": 57.4, "formula": "C63Sb23Si63Ti14", "electron_barrier_eV": 1.31, "hole_barrier_eV": 1.83, "interface_energy_J_per_m2": 1.91, "rough_electron_barrier_at_the_opposite_face_eV": 1.44, "k_mesh": [6, 4, 1], "largest_force_eV_per_angstrom": 0.095, "relaxation_settled": true, "thickest_mixed_layer_angstrom": 0.0, "contact_atoms": 37, "contact_atoms_over_3.6_angstrom_from_the_semiconductors": 24, "structure_from_the_learned_potential": {"lattice_angstrom": [[0.0, 5.327, 0.0], [-10.765, -2.664, 0.0], [1.779, 2.564, 37.094]], "species": ["Sb", "Sb", "Ti", "Ti", "Sb", "Sb", "Sb", "Sb", "Sb", "Ti", "Ti", "Ti", "Ti", "C", "C", "C", "C", "C", "C", "C", "Si", "Si", "Si", "Si", "Si", "Si", "Si", "C", "C", "C", "C", "C", "C", "C", "Si", "Si", "Si", "Si", "Si", "Si", "Si", "C", "C", "C", "C", "C", "C", "C", "Si", "Si", "Si", "Si", "Si", "Si", "Si", "C", "C", "C", "C", "C", "C", "C", "Si", "Si", "Si", "Si", "Si", "Si", "Si", "C", "C", "C", "C", "C", "C", "C", "Si", "Si", "Si", "Si", "Si", "Si", "Si", "C", "C", "C", "C", "C", "C", "C", "Si", "Si", "Si", "Si", "Si", "Si", "Si", "C", "C", "C", "C", "C", "C", "C", "Si", "Si", "Si", "Si", "Si", "Si", "Si", "C", "C", "C", "C", "C", "C", "C", "Si", "Si", "Si", "Si", "Si", "Si", "Si", "C", "C", "C", "C", "C", "C", "C", "Si", "Si", "Si", "Si", "Si", "Si", "Si", "Sb", "Sb", "Sb", "Sb", "Ti", "Ti", "Sb", "Sb", "Ti", "Ti", "Sb", "Sb", "Sb", "Sb", "Ti", "Ti", "Sb", "Sb", "Sb", "Sb", "Ti", "Ti", "Sb", "Sb"], "cartesian_positions_angstrom": [[-5.287, 0.708, -15.382], [-10.62, 2.112, -15.186], [-4.514, 3.392, -14.99], [-9.837, -0.546, -14.952], [-7.466, 3.371, -14.355], [-1.794, 1.964, -14.319], [-2.773, 4.529, -13.307], [-8.218, 0.868, -13.074], [-4.63, 2.05, -12.467], [-5.82, -0.478, -12.496], [-0.122, 3.479, -12.213], [-9.132, -1.812, -11.9], [-1.629, 0.917, -11.707], [-10.773, 2.628, -10.512], [-9.287, -0.071, -10.435], [-7.753, 2.709, -10.433], [-6.127, 0.02, -10.43], [-1.504, 2.639, -10.4], [-4.635, 2.704, -10.312], [-3.002, 0.064, -10.298], [-6.213, 1.8, -9.829], [-9.228, 1.711, -9.82], [-4.579, -0.822, -9.787], [-7.657, -0.862, -9.796], [-1.533, 4.386, -9.746], [-3.097, 1.828, -9.698], [-10.758, -0.912, -9.709], [-9.238, 1.756, -7.91], [-6.169, 1.785, -7.904], [-4.607, -0.874, -7.879], [-7.695, -0.882, -7.892], [-1.521, 4.425, -7.86], [-0.004, 1.742, -7.846], [-3.07, 1.794, -7.829], [-6.151, 3.556, -7.262], [-4.631, 0.9, -7.248], [-7.689, 0.887, -7.257], [-9.215, -1.796, -7.253], [-10.756, 0.871, -7.234], [-3.079, 3.566, -7.222], [-1.543, 0.874, -7.222], [-1.539, 0.883, -5.339], [-9.221, -1.786, -5.358], [-10.761, 0.881, -5.347], [-6.151, 3.554, -5.36], [-7.69, 0.888, -5.359], [-3.076, 3.559, -5.338], [-4.62, 0.893, -5.352], [-10.76, -0.896, -4.724], [-7.687, -0.889, -4.73], [-9.223, 1.77, -4.723], [-4.618, -0.883, -4.724], [-6.155, 1.78, -4.727], [-1.535, 4.436, -4.717], [-3.08, 1.777, -4.723], [-10.765, -0.888, -2.836], [-7.69, -0.888, -2.836], [-9.227, 1.776, -2.836], [-4.614, -0.888, -2.836], [-6.152, 1.776, -2.836], [-1.538, 4.44, -2.836], [-3.076, 1.776, -2.836], [-9.227, 0.0, -2.205], [-6.152, 0.0, -2.205], [-7.69, 2.664, -2.205], [-3.076, 0.0, -2.205], [-4.614, 2.664, -2.205], [0.0, 0.0, -2.205], [-1.538, 2.664, -2.205], [-9.227, 0.0, -0.312], [-6.152, 0.0, -0.312], [-7.69, 2.664, -0.312], [-3.076, 0.0, -0.312], [-4.614, 2.664, -0.312], [0.0, 0.0, -0.312], [-1.538, 2.664, -0.312], [-10.765, -0.888, 0.312], [-7.69, -0.888, 0.312], [-9.227, 1.776, 0.312], [-4.614, -0.888, 0.312], [-6.152, 1.776, 0.312], [-1.538, 4.44, 0.312], [-3.076, 1.776, 0.312], [-10.765, -0.888, 2.199], [-7.69, -0.888, 2.199], [-9.227, 1.776, 2.199], [-4.614, -0.888, 2.199], [-6.152, 1.776, 2.199], [-1.538, 4.44, 2.199], [-3.076, 1.776, 2.199], [-1.538, 0.888, 2.83], [-9.227, -1.776, 2.83], [-10.765, 0.888, 2.83], [-6.152, 3.552, 2.83], [-7.69, 0.888, 2.83], [-3.076, 3.552, 2.83], [-4.614, 0.888, 2.83], [-1.54, 0.887, 4.729], [-9.227, -1.767, 4.723], [-10.766, 0.893, 4.725], [-6.147, 3.55, 4.732], [-7.686, 0.889, 4.726], [-3.078, 3.551, 4.734], [-4.614, 0.887, 4.736], [-10.771, -0.883, 5.343], [-7.684, -0.888, 5.344], [-9.224, 1.785, 5.332], [-4.614, -0.888, 5.361], [-6.152, 1.774, 5.354], [-1.539, 4.438, 5.353], [-3.075, 1.775, 5.354], [-9.219, 1.792, 7.211], [-0.007, 1.782, 7.234], [-7.682, -0.888, 7.24], [-3.073, 1.775, 7.252], [-1.537, 4.436, 7.251], [-6.154, 1.772, 7.257], [-4.617, -0.89, 7.269], [-9.226, 0.021, 7.817], [-10.753, 2.664, 7.851], [-7.693, 2.665, 7.877], [-6.159, 0.001, 7.886], [-4.611, 2.649, 7.885], [-3.07, 0.005, 7.884], [-1.543, 2.662, 7.892], [-9.225, 0.045, 9.666], [-10.738, 2.662, 9.736], [-4.615, 2.634, 9.78], [-7.693, 2.666, 9.789], [-3.072, 0.003, 9.78], [-1.545, 2.657, 9.827], [-6.173, -0.002, 9.842], [-10.723, -0.88, 10.302], [-4.607, -0.919, 10.337], [-7.762, -0.88, 10.37], [-1.51, 4.458, 10.362], [-6.157, 1.794, 10.421], [-9.224, 1.764, 10.499], [-3.09, 1.76, 10.57], [-9.423, -0.972, 12.577], [-4.176, 4.312, 12.865], [-1.242, 5.033, 12.916], [-6.273, 1.708, 13.162], [-3.344, 1.62, 13.318], [-9.123, 1.684, 13.292], [-1.495, 2.923, 14.915], [-7.025, -0.82, 15.048], [-9.796, -0.919, 15.488], [-4.584, 3.099, 15.44], [-3.702, 0.442, 15.907], [-9.184, 1.758, 16.031], [-1.114, 0.463, 17.193], [-6.515, 1.782, 17.169], [-5.689, -0.854, 17.683], [-0.33, 3.124, 17.714], [-3.212, 3.066, 18.125], [-8.59, -0.921, 18.173], [-3.922, 0.63, 19.456], [-9.305, 1.972, 19.515], [-6.812, 0.587, 19.944], [-1.438, 4.56, 19.953], [-6.041, 3.255, 20.378], [-0.616, 1.914, 20.421]]}, "structure_relaxed_in_r2scan": {"lattice_angstrom": [[0.0, 5.327, 0.0], [-10.765, -2.664, 0.0], [1.8, 2.51, 37.068]], "species": ["Sb", "Sb", "Ti", "Ti", "Sb", "Sb", "Sb", "Sb", "Sb", "Ti", "Ti", "Ti", "Ti", "C", "C", "C", "C", "C", "C", "C", "Si", "Si", "Si", "Si", "Si", "Si", "Si", "C", "C", "C", "C", "C", "C", "C", "Si", "Si", "Si", "Si", "Si", "Si", "Si", "C", "C", "C", "C", "C", "C", "C", "Si", "Si", "Si", "Si", "Si", "Si", "Si", "C", "C", "C", "C", "C", "C", "C", "Si", "Si", "Si", "Si", "Si", "Si", "Si", "C", "C", "C", "C", "C", "C", "C", "Si", "Si", "Si", "Si", "Si", "Si", "Si", "C", "C", "C", "C", "C", "C", "C", "Si", "Si", "Si", "Si", "Si", "Si", "Si", "C", "C", "C", "C", "C", "C", "C", "Si", "Si", "Si", "Si", "Si", "Si", "Si", "C", "C", "C", "C", "C", "C", "C", "Si", "Si", "Si", "Si", "Si", "Si", "Si", "C", "C", "C", "C", "C", "C", "C", "Si", "Si", "Si", "Si", "Si", "Si", "Si", "Sb", "Sb", "Sb", "Sb", "Ti", "Ti", "Sb", "Sb", "Ti", "Ti", "Sb", "Sb", "Sb", "Sb", "Ti", "Ti", "Sb", "Sb", "Sb", "Sb", "Ti", "Ti", "Sb", "Sb"], "cartesian_positions_angstrom": [[-5.275, 0.759, -15.436], [-10.617, 2.14, -15.171], [-4.519, 3.417, -15.023], [-9.853, -0.529, -14.952], [-7.482, 3.415, -14.324], [-1.832, 1.955, -14.407], [-2.774, 4.554, -13.34], [-8.192, 0.822, -13.129], [-4.668, 2.148, -12.435], [-5.79, -0.39, -12.52], [-0.082, 3.425, -12.183], [-9.172, -1.832, -11.861], [-1.599, 0.946, -11.744], [-10.78, 2.634, -10.493], [-9.284, -0.064, -10.398], [-7.747, 2.698, -10.433], [-6.121, 0.006, -10.433], [-1.506, 2.638, -10.388], [-4.62, 2.688, -10.292], [-3.007, 0.049, -10.295], [-6.203, 1.789, -9.827], [-9.224, 1.709, -9.81], [-4.575, -0.837, -9.787], [-7.652, -0.871, -9.802], [-1.548, 4.392, -9.748], [-3.09, 1.798, -9.702], [-10.762, -0.907, -9.71], [-9.24, 1.758, -7.903], [-6.169, 1.777, -7.9], [-4.605, -0.879, -7.877], [-7.695, -0.884, -7.891], [-1.519, 4.422, -7.858], [-0.005, 1.741, -7.842], [-3.068, 1.788, -7.826], [-6.151, 3.552, -7.268], [-4.628, 0.894, -7.251], [-7.691, 0.885, -7.26], [-9.217, -1.794, -7.254], [-10.76, 0.869, -7.236], [-3.077, 3.561, -7.228], [-1.542, 0.871, -7.221], [-1.539, 0.881, -5.334], [-9.223, -1.786, -5.354], [-10.761, 0.88, -5.343], [-6.151, 3.552, -5.359], [-7.692, 0.886, -5.356], [-3.075, 3.557, -5.337], [-4.62, 0.891, -5.35], [-10.761, -0.896, -4.725], [-7.687, -0.891, -4.731], [-9.224, 1.77, -4.725], [-4.617, -0.885, -4.727], [-6.155, 1.778, -4.73], [-1.536, 4.435, -4.718], [-3.08, 1.776, -4.724], [-10.765, -0.888, -2.836], [-7.69, -0.888, -2.836], [-9.227, 1.776, -2.836], [-4.614, -0.888, -2.836], [-6.152, 1.776, -2.836], [-1.538, 4.44, -2.836], [-3.076, 1.776, -2.836], [-9.227, 0.0, -2.205], [-6.152, 0.0, -2.205], [-7.69, 2.664, -2.205], [-3.076, 0.0, -2.205], [-4.614, 2.664, -2.205], [0.0, 0.0, -2.205], [-1.538, 2.664, -2.205], [-9.227, 0.0, -0.312], [-6.152, 0.0, -0.312], [-7.69, 2.664, -0.312], [-3.076, 0.0, -0.312], [-4.614, 2.664, -0.312], [0.0, 0.0, -0.312], [-1.538, 2.664, -0.312], [-10.765, -0.888, 0.312], [-7.69, -0.888, 0.312], [-9.227, 1.776, 0.312], [-4.614, -0.888, 0.312], [-6.152, 1.776, 0.312], [-1.538, 4.44, 0.312], [-3.076, 1.776, 0.312], [-10.765, -0.888, 2.199], [-7.69, -0.888, 2.199], [-9.227, 1.776, 2.199], [-4.614, -0.888, 2.199], [-6.152, 1.776, 2.199], [-1.538, 4.44, 2.199], [-3.076, 1.776, 2.199], [-1.538, 0.888, 2.83], [-9.227, -1.776, 2.83], [-10.765, 0.888, 2.83], [-6.152, 3.552, 2.83], [-7.69, 0.888, 2.83], [-3.076, 3.552, 2.83], [-4.614, 0.888, 2.83], [-1.543, 0.885, 4.725], [-9.229, -1.768, 4.718], [-10.767, 0.891, 4.722], [-6.15, 3.548, 4.727], [-7.689, 0.888, 4.722], [-3.079, 3.551, 4.731], [-4.614, 0.886, 4.732], [-10.774, -0.886, 5.345], [-7.687, -0.89, 5.344], [-9.227, 1.786, 5.334], [-4.616, -0.889, 5.362], [-6.153, 1.772, 5.355], [-1.54, 4.437, 5.356], [-3.076, 1.776, 5.359], [-9.226, 1.79, 7.209], [-0.012, 1.777, 7.228], [-7.689, -0.891, 7.234], [-3.077, 1.774, 7.254], [-1.541, 4.435, 7.249], [-6.158, 1.77, 7.252], [-4.62, -0.891, 7.264], [-9.234, 0.019, 7.816], [-10.759, 2.662, 7.86], [-7.698, 2.66, 7.877], [-6.166, -0.003, 7.884], [-4.616, 2.648, 7.888], [-3.074, 0.003, 7.891], [-1.544, 2.659, 7.9], [-9.238, 0.039, 9.66], [-10.75, 2.663, 9.747], [-4.618, 2.632, 9.778], [-7.7, 2.661, 9.795], [-3.078, -0.005, 9.782], [-1.54, 2.653, 9.838], [-6.179, -0.006, 9.845], [-10.724, -0.884, 10.319], [-4.609, -0.926, 10.344], [-7.775, -0.881, 10.34], [-1.52, 4.45, 10.375], [-6.156, 1.79, 10.411], [-9.241, 1.762, 10.503], [-3.093, 1.755, 10.581], [-9.358, -0.915, 12.562], [-4.157, 4.309, 12.852], [-1.224, 5.011, 12.933], [-6.209, 1.704, 13.183], [-3.291, 1.637, 13.302], [-9.029, 1.753, 13.258], [-1.545, 2.957, 14.978], [-6.97, -0.79, 14.996], [-9.783, -0.88, 15.429], [-4.557, 3.079, 15.458], [-3.697, 0.419, 15.909], [-9.21, 1.793, 16.011], [-1.132, 0.473, 17.219], [-6.533, 1.783, 17.187], [-5.69, -0.853, 17.649], [-0.332, 3.14, 17.705], [-3.219, 3.067, 18.12], [-8.603, -0.917, 18.137], [-3.924, 0.631, 19.454], [-9.295, 1.97, 19.502], [-6.813, 0.563, 19.921], [-1.436, 4.547, 19.915], [-6.026, 3.229, 20.316], [-0.61, 1.885, 20.367]]}}], "notes_on_the_results": {"notes": ["the search could add or remove atoms at the chemical potentials given, as if from a reservoir, and the interface energy includes what that gained; had the two crystals been their only source, with pure elements left over, the same cells would give 2.17 J/m², or less if those elements reacted in turn"]}, "run_times": ["structure search with the learned potential PET-MAD, 2 runs (144 to 163 atoms): 542 to 747 s each on 16 vCPUs (AMD EPYC, Intel Xeon).", "r²SCAN relaxation in our DFT code, 2 runs (144 to 163 atoms): 199 to 221 s each on 16 vCPUs (Intel Xeon).", "r²SCAN single point in our DFT code (144 atoms): 402 s on 16 vCPUs (AMD EPYC).", "r²SCAN single point in our DFT code (163 atoms): 260 s on 16 vCPUs (AMD EPYC)."]}